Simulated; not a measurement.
{"series": "Bi on C in 3C-SiC", "what_changes": "the dopant's concentration, and with it the shape of its ordered array", "about": "These values are gathered from the members' own records, and the series may have further members that aren't given here. A pair of members is compared in the methods that have both. The methods disagree on it if two put it in opposite orders, each by more than any stated margin, and it's otherwise too close to tell if one is within that margin. Signs are counted likewise. A percentage is null where the mean size is within the margin. Agreement between methods doesn't show that they're right.", "quantities": [{"quantity": "free electrons for each dopant, with holes negative", "methods_and_checks": ["Plane-wave PAW calculations in VASP 6.6.1 (our patched build) of ordered supercells with the undoped lattice, on r²SCAN's structures (with rVV10 in a layered host), with no spin–orbit coupling. Our own script unfolds their bands onto the host's."], "members": [{"member": "0.926% of the C sites (4.5×10²⁰ cm⁻³)", "note": "In r²SCAN, TASK and LAK its effect on the Fermi level is uncertain. In r²SCAN, TASK and LAK a band edge isn't well defined. In TASK and LAK it mixes so much with the band that its mass is rough.", "r²SCAN": 1.0, "TASK": 1.0, "LAK": 1.0}, {"member": "1.56% of the C sites (7.6×10²⁰ cm⁻³)", "note": "In HSE06, r²SCAN, TASK and LAK a band edge isn't well defined. In LAK it mixes so much with the band that its mass is rough.", "HSE06": 1.0, "r²SCAN": 1.0, "TASK": 1.0, "LAK": 1.0}, {"member": "3.12% of the C sites (1.5×10²¹ cm⁻³)", "note": "In HSE06, r²SCAN, TASK and LAK a band edge isn't well defined. In HSE06, r²SCAN, TASK and LAK it mixes so much with the band that its mass is rough.", "HSE06": 1.0, "r²SCAN": 1.0, "TASK": 1.0, "LAK": 1.0}, {"member": "3.7% of the C sites (1.8×10²¹ cm⁻³)", "note": "In HSE06, r²SCAN, TASK and LAK a band edge isn't well defined. In LAK it mixes so much with the band that its mass is rough.", "HSE06": 1.0, "r²SCAN": 1.0, "TASK": 1.0, "LAK": 1.0}, {"member": "6.25% of the C sites (3.0×10²¹ cm⁻³)", "note": "In HSE06 its carriers are neither clearly free nor clearly bound. In HSE06, r²SCAN, TASK and LAK a band edge isn't well defined. In r²SCAN, TASK and LAK it mixes so much with the band that its mass is rough.", "r²SCAN": 1.0, "TASK": 1.0, "LAK": 1.0}], "agreement": {"margin": 0.15, "all methods": {"on_each_member's_sign": {"agree": 5, "disagree": 0}, "on_each_pair's_order": {"agree": 0, "disagree": 0, "too_close_to_tell": 10}}, "TASK against r²SCAN": {"on_each_member's_sign": {"agree": 5, "disagree": 0}, "on_each_pair's_order": {"agree": 0, "disagree": 0, "too_close_to_tell": 10}, "mean_difference": 0.0, "mean_absolute_difference_as_percent_of_the_mean_size": 0.0, "mean_absolute_difference_in_changes_between_members_as_percent_of_their_mean_size": null}, "LAK against r²SCAN": {"on_each_member's_sign": {"agree": 5, "disagree": 0}, "on_each_pair's_order": {"agree": 0, "disagree": 0, "too_close_to_tell": 10}, "mean_difference": 0.0, "mean_absolute_difference_as_percent_of_the_mean_size": 0.0, "mean_absolute_difference_in_changes_between_members_as_percent_of_their_mean_size": null}, "HSE06 against r²SCAN": {"on_each_member's_sign": {"agree": 3, "disagree": 0}, "on_each_pair's_order": {"agree": 0, "disagree": 0, "too_close_to_tell": 3}, "mean_difference": 0.0, "mean_absolute_difference_as_percent_of_the_mean_size": 0.0, "mean_absolute_difference_in_changes_between_members_as_percent_of_their_mean_size": null}}}, {"quantity": "the Fermi level's depth into the conduction band, in eV", "methods_and_checks": ["Plane-wave PAW calculations in VASP 6.6.1 (our patched build) of ordered supercells with the undoped lattice, on r²SCAN's structures (with rVV10 in a layered host), with no spin–orbit coupling. Our own script unfolds their bands onto the host's. The rise of the absorption edge, or of the Fermi level over the valence edge, missed our check: for 10 donors in oxides and GaN, HSE06's was always above the measured one, by a median of 0.24 eV, or 82%, and the meta-GGAs' by 0.23 to 0.29 eV. It had the right order in 39 of the 41 pairs of one lab's samples that differ by over 0.05 eV. Between two shapes of cell, for 120 donors and acceptors in r²SCAN, the dopant's effect on the Fermi level differed by a median of 0.006 eV (2% of its depth), and for one in ten by over 0.04 eV (9%). Its effect on the mass differed by under 4% of the mass for nine in ten."], "members": [{"member": "0.926% of the C sites (4.5×10²⁰ cm⁻³)", "note": "In r²SCAN, TASK and LAK its effect on the Fermi level is uncertain. In r²SCAN, TASK and LAK a band edge isn't well defined. In TASK and LAK it mixes so much with the band that its mass is rough.", "r²SCAN": 0.232, "TASK": 0.231, "LAK": 0.179}, {"member": "1.56% of the C sites (7.6×10²⁰ cm⁻³)", "note": "In HSE06, r²SCAN, TASK and LAK a band edge isn't well defined. In LAK it mixes so much with the band that its mass is rough."}, {"member": "3.12% of the C sites (1.5×10²¹ cm⁻³)", "note": "In HSE06, r²SCAN, TASK and LAK a band edge isn't well defined. In HSE06, r²SCAN, TASK and LAK it mixes so much with the band that its mass is rough."}, {"member": "3.7% of the C sites (1.8×10²¹ cm⁻³)", "note": "In HSE06, r²SCAN, TASK and LAK a band edge isn't well defined. In LAK it mixes so much with the band that its mass is rough.", "HSE06": 0.649, "r²SCAN": 0.611, "TASK": 0.645, "LAK": 0.568}, {"member": "6.25% of the C sites (3.0×10²¹ cm⁻³)", "note": "In HSE06 its carriers are neither clearly free nor clearly bound. In HSE06, r²SCAN, TASK and LAK a band edge isn't well defined. In r²SCAN, TASK and LAK it mixes so much with the band that its mass is rough."}], "agreement": {"margin": 0.03, "all methods": {"on_each_member's_sign": {"agree": 2, "disagree": 0}, "on_each_pair's_order": {"agree": 1, "disagree": 0}}, "TASK against r²SCAN": {"on_each_member's_sign": {"agree": 2, "disagree": 0}, "on_each_pair's_order": {"agree": 1, "disagree": 0}, "mean_difference": 0.0165, "mean_absolute_difference_as_percent_of_the_mean_size": 4.2, "mean_absolute_difference_in_changes_between_members_as_percent_of_their_mean_size": 9.2}, "LAK against r²SCAN": {"on_each_member's_sign": {"agree": 2, "disagree": 0}, "on_each_pair's_order": {"agree": 1, "disagree": 0}, "mean_difference": -0.048, "mean_absolute_difference_as_percent_of_the_mean_size": 11.4, "mean_absolute_difference_in_changes_between_members_as_percent_of_their_mean_size": 2.6}}}, {"quantity": "the electrons' optical mass, in free electron masses", "methods_and_checks": ["Plane-wave PAW calculations in VASP 6.6.1 (our patched build) of ordered supercells with the undoped lattice, on r²SCAN's structures (with rVV10 in a layered host), with no spin–orbit coupling. Our own script unfolds their bands onto the host's. The masses missed our check against measured plasma energies: for 10 pairs of host and dopant, HSE06's median error was 32%, and the meta-GGAs' 19 to 34%. In HSE06, Mo in In₂O₃ got no mass, and counts as a miss. P in Ge was within 1%, Sn in In₂O₃ about 10% too light, C in GaAs 45% too heavy, and Nb in SrTiO₃ 65% too light. Two labs' masses for Al in ZnO themselves differ by a factor of 1.8. Between two shapes of cell, for 120 donors and acceptors in r²SCAN, the dopant's effect on the Fermi level differed by a median of 0.006 eV (2% of its depth), and for one in ten by over 0.04 eV (9%). Its effect on the mass differed by under 4% of the mass for nine in ten."], "members": [{"member": "0.926% of the C sites (4.5×10²⁰ cm⁻³)", "note": "In r²SCAN, TASK and LAK its effect on the Fermi level is uncertain. In r²SCAN, TASK and LAK a band edge isn't well defined. In TASK and LAK it mixes so much with the band that its mass is rough.", "r²SCAN": 0.323, "TASK": 0.304, "LAK": 0.332}, {"member": "1.56% of the C sites (7.6×10²⁰ cm⁻³)", "note": "In HSE06, r²SCAN, TASK and LAK a band edge isn't well defined. In LAK it mixes so much with the band that its mass is rough.", "HSE06": 0.323, "r²SCAN": 0.336, "TASK": 0.314, "LAK": 0.34}, {"member": "3.12% of the C sites (1.5×10²¹ cm⁻³)", "note": "In HSE06, r²SCAN, TASK and LAK a band edge isn't well defined. In HSE06, r²SCAN, TASK and LAK it mixes so much with the band that its mass is rough.", "HSE06": 0.342, "r²SCAN": 0.36, "TASK": 0.335, "LAK": 0.36}, {"member": "3.7% of the C sites (1.8×10²¹ cm⁻³)", "note": "In HSE06, r²SCAN, TASK and LAK a band edge isn't well defined. In LAK it mixes so much with the band that its mass is rough.", "HSE06": 0.354, "r²SCAN": 0.372, "TASK": 0.346, "LAK": 0.373}, {"member": "6.25% of the C sites (3.0×10²¹ cm⁻³)", "note": "In HSE06 its carriers are neither clearly free nor clearly bound. In HSE06, r²SCAN, TASK and LAK a band edge isn't well defined. In r²SCAN, TASK and LAK it mixes so much with the band that its mass is rough.", "r²SCAN": 0.392, "TASK": 0.366, "LAK": 0.386}], "agreement": {"margin": 0.03, "all methods": {"on_each_member's_sign": {"agree": 5, "disagree": 0}, "on_each_pair's_order": {"agree": 4, "disagree": 0, "too_close_to_tell": 6}}, "TASK against r²SCAN": {"on_each_member's_sign": {"agree": 5, "disagree": 0}, "on_each_pair's_order": {"agree": 6, "disagree": 0, "too_close_to_tell": 4}, "mean_difference": -0.0236, "mean_absolute_difference_as_percent_of_the_mean_size": 6.6, "mean_absolute_difference_in_changes_between_members_as_percent_of_their_mean_size": 10.3}, "LAK against r²SCAN": {"on_each_member's_sign": {"agree": 5, "disagree": 0}, "on_each_pair's_order": {"agree": 4, "disagree": 0, "too_close_to_tell": 6}, "mean_difference": 0.0016, "mean_absolute_difference_as_percent_of_the_mean_size": 1.1, "mean_absolute_difference_in_changes_between_members_as_percent_of_their_mean_size": 19.5}, "HSE06 against r²SCAN": {"on_each_member's_sign": {"agree": 3, "disagree": 0}, "on_each_pair's_order": {"agree": 1, "disagree": 0, "too_close_to_tell": 2}, "mean_difference": -0.0163, "mean_absolute_difference_as_percent_of_the_mean_size": 4.6, "mean_absolute_difference_in_changes_between_members_as_percent_of_their_mean_size": null}}}, {"quantity": "the electrons' optical mass over that of the undoped host's rigid bands with as many, less one, in %", "methods_and_checks": ["Plane-wave PAW calculations in VASP 6.6.1 (our patched build) of ordered supercells with the undoped lattice, on r²SCAN's structures (with rVV10 in a layered host), with no spin–orbit coupling. Our own script unfolds their bands onto the host's. Between two shapes of cell, for 120 donors and acceptors in r²SCAN, the dopant's effect on the Fermi level differed by a median of 0.006 eV (2% of its depth), and for one in ten by over 0.04 eV (9%). Its effect on the mass differed by under 4% of the mass for nine in ten."], "members": [{"member": "0.926% of the C sites (4.5×10²⁰ cm⁻³)", "note": "In r²SCAN, TASK and LAK its effect on the Fermi level is uncertain. In r²SCAN, TASK and LAK a band edge isn't well defined. In TASK and LAK it mixes so much with the band that its mass is rough.", "r²SCAN": -1.0, "TASK": -1.0, "LAK": -1.0}, {"member": "1.56% of the C sites (7.6×10²⁰ cm⁻³)", "note": "In HSE06, r²SCAN, TASK and LAK a band edge isn't well defined. In LAK it mixes so much with the band that its mass is rough.", "HSE06": -3.0, "r²SCAN": -2.0, "TASK": -2.0, "LAK": -3.0}, {"member": "3.12% of the C sites (1.5×10²¹ cm⁻³)", "note": "In HSE06, r²SCAN, TASK and LAK a band edge isn't well defined. In HSE06, r²SCAN, TASK and LAK it mixes so much with the band that its mass is rough.", "HSE06": -6.0, "r²SCAN": -3.0, "TASK": -3.0, "LAK": -5.0}, {"member": "3.7% of the C sites (1.8×10²¹ cm⁻³)", "note": "In HSE06, r²SCAN, TASK and LAK a band edge isn't well defined. In LAK it mixes so much with the band that its mass is rough.", "HSE06": -4.0, "r²SCAN": -2.0, "TASK": -3.0, "LAK": -4.0}, {"member": "6.25% of the C sites (3.0×10²¹ cm⁻³)", "note": "In HSE06 its carriers are neither clearly free nor clearly bound. In HSE06, r²SCAN, TASK and LAK a band edge isn't well defined. In r²SCAN, TASK and LAK it mixes so much with the band that its mass is rough.", "r²SCAN": -5.0, "TASK": -5.0, "LAK": -8.0}], "agreement": {"margin": 8.0, "all methods": {"on_each_member's_sign": {"agree": 0, "disagree": 0, "too_close_to_tell": 5}, "on_each_pair's_order": {"agree": 0, "disagree": 0, "too_close_to_tell": 10}}, "TASK against r²SCAN": {"on_each_member's_sign": {"agree": 0, "disagree": 0, "too_close_to_tell": 5}, "on_each_pair's_order": {"agree": 0, "disagree": 0, "too_close_to_tell": 10}, "mean_difference": -0.2, "mean_absolute_difference_as_percent_of_the_mean_size": null, "mean_absolute_difference_in_changes_between_members_as_percent_of_their_mean_size": null}, "LAK against r²SCAN": {"on_each_member's_sign": {"agree": 0, "disagree": 0, "too_close_to_tell": 5}, "on_each_pair's_order": {"agree": 0, "disagree": 0, "too_close_to_tell": 10}, "mean_difference": -1.6, "mean_absolute_difference_as_percent_of_the_mean_size": null, "mean_absolute_difference_in_changes_between_members_as_percent_of_their_mean_size": null}, "HSE06 against r²SCAN": {"on_each_member's_sign": {"agree": 0, "disagree": 0, "too_close_to_tell": 3}, "on_each_pair's_order": {"agree": 0, "disagree": 0, "too_close_to_tell": 3}, "mean_difference": -2.0, "mean_absolute_difference_as_percent_of_the_mean_size": null, "mean_absolute_difference_in_changes_between_members_as_percent_of_their_mean_size": null}}}, {"quantity": "the lattice's mean linear strain over the dopants' density, in Å³", "methods_and_checks": ["r²SCAN in VASP 6.6.1 (our patched build): the stress of an ordered supercell, relaxed at the undoped lattice, over the host's stiffness. Against measured lattices, for 17 dopants in Si, Ge, diamond, GaAs, GaSb and two oxides, the median error in the strain over the dopants' density was 0.25 Å³, or 9%, with every sign right, which passed our check. In those oxides, Nb's in SrTiO₃ was 1% too large, and Sn's in In₂O₃ 37% too small. It has no layered host."], "members": [{"member": "0.926% of the C sites (4.5×10²⁰ cm⁻³)", "note": "In r²SCAN, TASK and LAK its effect on the Fermi level is uncertain. In r²SCAN, TASK and LAK a band edge isn't well defined. In TASK and LAK it mixes so much with the band that its mass is rough.", "r²SCAN": 8.0}, {"member": "1.56% of the C sites (7.6×10²⁰ cm⁻³)", "note": "In HSE06, r²SCAN, TASK and LAK a band edge isn't well defined. In LAK it mixes so much with the band that its mass is rough.", "r²SCAN": 8.17}, {"member": "3.12% of the C sites (1.5×10²¹ cm⁻³)", "note": "In HSE06, r²SCAN, TASK and LAK a band edge isn't well defined. In HSE06, r²SCAN, TASK and LAK it mixes so much with the band that its mass is rough.", "r²SCAN": 8.19}, {"member": "3.7% of the C sites (1.8×10²¹ cm⁻³)", "note": "In HSE06, r²SCAN, TASK and LAK a band edge isn't well defined. In LAK it mixes so much with the band that its mass is rough.", "r²SCAN": 8.46}, {"member": "6.25% of the C sites (3.0×10²¹ cm⁻³)", "note": "In HSE06 its carriers are neither clearly free nor clearly bound. In HSE06, r²SCAN, TASK and LAK a band edge isn't well defined. In r²SCAN, TASK and LAK it mixes so much with the band that its mass is rough.", "r²SCAN": 8.31}]}]}